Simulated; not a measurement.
{"formula": "C32H30O8S2", "space_group": "P-1", "property": "spin–orbit splittings at the band edges", "method": {"name": "r²SCAN with spin–orbit coupling", "program": "dft", "known_error": "In our tests on 11 semiconductors with no atom heavier than tellurium, r²SCAN's split-off energies were typically 5% under the measured ones (in Carrier and Wei, arXiv:cond-mat/0403409), while its gaps are usually too narrow, and its spin splittings have had only one test against measurement (Sakano et al., arXiv:1205.3005)."}, "notes": ["The bands, and so the gap, were made self-consistent with spin–orbit coupling, with no atom moved.", "The crystal has an inversion, which with time reversal keeps every level twofold, so no band's spins are split.", "Coordinates of k are in the reciprocal axes of the conventional cell."], "caution": "The crystal's structure or ground state is in some doubt; see the notes after the results.", "structure": {"cell": {"a": 4.989, "b": 10.437, "c": 13.218, "alpha": 100.43, "beta": 93.27, "gamma": 94.33}, "sites": [["C", "2i", 0.022, 0.2248, 0.2812], ["C", "2i", 0.0531, 0.8657, 0.4873], ["C", "2i", 0.0696, 0.2533, 0.9911], ["C", "2i", 0.1089, 0.7338, 0.4701], ["C", "2i", 0.1242, 0.0838, 0.4388], ["C", "2i", 0.1347, 0.8951, 0.7834], ["C", "2i", 0.1561, 0.7066, 0.0715], ["C", "2i", 0.1801, 0.9513, 0.4249], ["C", "2i", 0.2887, 0.6844, 0.4001], ["C", "2i", 0.3497, 0.5516, 0.3853], ["C", "2i", 0.3538, 0.8979, 0.3513], ["C", "2i", 0.3482, 0.4106, 0.7457], ["C", "2i", 0.3587, 0.8569, 0.8491], ["C", "2i", 0.3995, 0.2824, 0.7333], ["C", "2i", 0.4168, 0.7694, 0.3391], ["C", "2i", 0.475, 0.4942, 0.6852], ["H", "2i", 0.0085, 0.9546, 0.8346], ["H", "2i", 0.0041, 0.6679, 0.5121], ["H", "2i", 0.1223, 0.2855, 0.233], ["H", "2i", 0.091, 0.7035, 0.1487], ["H", "2i", 0.1142, 0.7151, 0.6735], ["H", "2i", 0.2205, 0.9588, 0.7343], ["H", "2i", 0.2119, 0.6097, 0.0387], ["H", "2i", 0.2096, 0.4508, 0.8008], ["H", "2i", 0.2574, 0.4875, 0.4322], ["H", "2i", 0.3266, 0.78, 0.0799], ["H", "2i", 0.3026, 0.2169, 0.7781], ["H", "2i", 0.3882, 0.3137, 0.0773], ["H", "2i", 0.3292, 0.08, 0.0612], ["H", "2i", 0.439, 0.9605, 0.3023], ["H", "2i", 0.4298, 0.5953, 0.6963], ["O", "2i", 0.0979, 0.138, 0.9945], ["O", "2i", 0.2391, 0.3507, 0.0402], ["O", "2i", 0.3731, 0.743, 0.8608], ["O", "2i", 0.4661, 0.0462, 0.1067], ["S", "2i", 0.293, 0.1883, 0.3664]], "relaxed_in": "r²SCAN+rVV10", "starting_structure": "a measured one from the Crystallography Open Database"}, "values": {"r²SCAN_gap_without_the_coupling_eV": 0.75, "r²SCAN_gap_with_the_coupling_eV": 0.75, "valence_top_at": "zone-boundary point k = (0, 0, 0.5)", "conduction_bottom_at": "zone-boundary point k = (0, 0.5, −0.5)", "valence_spin_splitting_meV": 0, "valence_spin_splitting_coefficient_α_eV_Å": 0, "conduction_spin_splitting_meV": 0, "conduction_spin_splitting_coefficient_α_eV_Å": 0}, "ground_state": {"method": "r²SCAN+rVV10", "program": "dft", "energy_above_hull_meV_per_atom": 148, "magnetic_order": "none"}, "notes_on_the_results": {"notes": ["Without the coupling, neither edge is a threefold level that lies clear of the other bands, so no split-off energy is given.", "The remaining notes are on the crystal's structure and ground state.", "In our tests on crystals of molecules, so narrow a gap in r²SCAN+rVV10 was typically 25 to 40% narrower than HSE06's, which may itself be too narrow."]}, "run_times": {"this_property": ["r²SCAN single point, 2 runs (72 atoms): 7 s (16 k-points) and 14 s (72 k-points) on 16 vCPUs (AMD EPYC).", "r²SCAN single point with band energies, 2 runs (72 atoms, 36 k-points): 24 s (bands at 45 k-points) and 36 s (bands at 140 k-points) on 16 vCPUs (AMD EPYC).", "r²SCAN+SOC single point with band energies (72 atoms, 30 k-points, with a search for the band edges over many further k-points): 73 s on 16 vCPUs (Intel Xeon).", "Together these used 41 vCPU-minutes."]}}